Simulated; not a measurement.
{"formula": "Na5AuO2(CO3)", "space_group": "Pmm2", "property": "relaxed structure and formation energy", "method": {"name": "r²SCAN", "program": "dft", "known_error": "On oxides and halides in our tests, it missed measured formation enthalpies by 0.07 eV per atom and volumes by 1% on average. Its competing phases and elements may have used any of our builds. Put on one zero, their energies agreed within 0.13 meV per atom in nine of ten, but about one magnetic run in fifty ended in another state."}, "notes": ["A learned potential took the relaxation's first steps, and DFT finished it. No distortion of lower symmetry was looked for, except any that an order of spins or orbitals brings, so the crystal may be unstable against one.", "The values with spin–orbit coupling rest on a further run, with no atom moved. All the others leave it out.", "The hull is built from a list of measured and predicted phases of these elements, in the same method. Most of those were relaxed by a learned potential and then loosely by DFT, which in a few left the potential's cell as it was.", "In our tests the cohesive energies of 22 transition metals missed by 0.4 eV per atom on average, and a compound carries its elements' errors in proportion.", "A label such as Na1 counts that element's sites, in the structure's order.", "The formation energy is relative to bcc Na, fcc Au, graphite and O₂ molecules.", "Our list of phases has no other structure of this formula, so none was compared.", "In our tests on compounds of Rh, Ir, Pd, Pt or Au with oxygen or a halogen, the gap in r²SCAN was typically 30 to 50% narrower than HSE06's, which may itself be too wide.", "With spin–orbit coupling a gap in r²SCAN is usually too narrow, so it needn't be nearer the real one than the gap without."], "structure": {"cell": {"a": 4.425, "b": 8.705, "c": 4.786}, "sites": [["Na", "1a", 0, 0, 0], ["Na", "2g", 0, 0.2649, 0.4588], ["Na", "2h", 0.5, 0.2454, 0.966], ["Au", "1b", 0, 0.5, 0.9571], ["C", "1c", 0.5, 0, 0.5378], ["O", "1c", 0.5, 0, 0.8064], ["O", "2g", 0, 0.2698, 0.9555], ["O", "2h", 0.5, 0.1296, 0.4057]], "relaxed_in": "r²SCAN", "before_relaxation": {"source": "a calculated one, made by putting other elements into a structure from the Materials Project or the Crystallography Open Database and relaxing it with the learned potential PET-OMat", "space_group": "Pmm2", "cell": {"a": 4.494, "b": 8.82, "c": 4.89}, "sites": [["Na", "1a", 0, 0, 0], ["Na", "2g", 0, 0.2657, 0.4675], ["Na", "2h", 0.5, 0.2443, 0.9756], ["Au", "1b", 0, 0.5, 0.9654], ["C", "1c", 0.5, 0, 0.542], ["O", "1c", 0.5, 0, 0.8082], ["O", "2g", 0, 0.2706, 0.9631], ["O", "2h", 0.5, 0.1292, 0.4119]]}}, "values": {"formation_energy_eV_per_atom": -1.507, "energy_above_hull_meV_per_atom": 32, "cohesive_energy_eV_per_atom": 4.06, "band_gap_eV": 2.14, "gap_is_direct": false, "least_direct_gap_eV": 2.19, "density_g_per_cm3": 3.64, "volume_Å3_per_atom": 15.37, "magnetic_order": "none", "formation_energy_with_spin_orbit_eV_per_atom": -1.507, "band_gap_with_spin_orbit_eV": 2.03, "least_direct_gap_with_spin_orbit_eV": 2.08, "dimensions_of_bonding": 3, "is_polar": true, "nearest_neighbours_Å": {"C–O": 1.29, "Au–O": 2.0, "Na–O": 2.22}, "neighbours": {"Na1": "4 O (2 at 2.36 and 2 at 2.40 Å) [NaO₄, all to one side, with angles of 88, 135 and 170°; 4 more O at 3.15 Å]", "Na2": "4 O (1 at 2.38, 1 at 2.41 and 2 at 2.52 Å) [NaO₄, with angles of 85, 96, 123 and 178°]", "Na3": "5 O (4 at 2.22 to 2.33 and 1 at 2.86 Å)", "Au": "2 O at 2.00 Å (180° apart)", "C": "3 O at 1.29 Å", "O1": "1 C at 1.29 Å and 4 Na (2 at 2.27 and 2 at 2.40 Å)", "O2": "1 Au at 2.00 Å and 5 Na at 2.22 to 2.41 Å", "O3": "1 C at 1.29 Å and 4 Na (1 at 2.33, 2 at 2.52 and 1 at 2.86 Å)"}, "shortest_distances_of_other_pairs_Å": {"Na–C": 2.96, "Na–Na": 3.08, "Na–Au": 3.13}, "lowest_mixture_of_other_formulas": [{"formula": "Na3AuO2", "space_group": "P4_2/mnm", "share_of_atoms": 0.5, "formation_energy_eV_per_atom": -1.201, "structure_is_from": "the Materials Project"}, {"formula": "Na2CO3", "space_group": "P2_1/c", "share_of_atoms": 0.5, "formation_energy_eV_per_atom": -1.877, "structure_is_by_analogy": true}], "energy_above_that_mixture_meV_per_atom": 32}, "notes_on_the_results": {"notes": ["Through their 4 O, Na1 and Na2 each share edges with 4 Na, and corners with 6 Na (Na–O–Na 84 to 178°) and 2 C. Through its 5 O, Na3 shares edges with 6 Na and 1 C, and corners with 5 Na (Na–O–Na 134 to 169°) and 1 C. Through its 3 O, C shares edges with 2 Na, and corners with 8 Na. That count leaves out Au.", "No moments survive from a start with parallel spins.", "The band gap is indirect, from the zone-boundary point k = (0, 0.5, 0.5) to the zone-boundary point k = (0, 0, 0.5). The least direct gap lies at the zone-boundary point k = (0, 0, 0.5). Here k is in the reciprocal axes of the conventional cell."]}, "run_times": {"relaxation_and_ground_state": ["The learned potential PET-MAD, first guess at the structure, which DFT may not use (12 atoms): 13 s on 4 vCPUs (AMD EPYC).", "r²SCAN single point, 3 runs (12 atoms): from 11 s (36 k-points) to 39 s (216 k-points) on 4 vCPUs (Intel Xeon), summing to 72 s.", "r²SCAN relaxation (12 atoms, 48 k-points, 6 steps): 20 s on 4 vCPUs (Intel Xeon).", "r²SCAN single point with band energies, 2 runs (12 atoms, 48 k-points): 23 s (bands at 29 k-points) and 41 s (bands at 84 k-points) on 4 vCPUs (Intel Xeon).", "r²SCAN+SOC single point with band energies, 2 runs (12 atoms, 36 k-points): 10 s (with a search for the band edges over many further k-points) and 11 s (bands at 11 k-points) on 16 vCPUs (Intel Xeon).", "Together these used 17 vCPU-minutes."]}}